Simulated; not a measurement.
{"formula": "Sr2MgIn3", "space_group": "Fmmm", "property": "orbital make-up of the electronic states", "method": {"name": "r²SCAN, with Löwdin's projections of the states", "program": "our DFT code", "known_error": "In our tests on 61 crystals, our DFT code and VASP agreed within 0.05 eV on a centre and 1 point on a share nine times in ten, but another choice of orbitals often changes a share by 10 to 60% of itself, and typically moves a centre by 0.1 eV, or by 0.3 for an early metal's d and 0.7 for a metal's p."}, "notes": ["Our DFT code projects the states on free atoms' orbitals, made orthogonal by Löwdin's method, and our own script averages over energy, so counts and shares are approximate.", "A shell's centre is the mean energy of the middle 80% of its filled states, over all its element's atoms, and its marks are the means around their 10% and 90% points. Its count includes its share of the bonds, so a formally empty shell has one too.", "Energies are from the Fermi level, and states are counted down to −17 eV. A shell may have gaps between its marks, so its centre is a mean and needn't be a level. Weight in a distant band can pull a mark far out, and the centre too.", "Densities of states are of both spins, and are converged to about 5%, except beside narrow peaks and in dips. Those at the Fermi level are averaged over about 0.1 eV, so beside a steep edge they take in its tail.", "The rest of the states lies in shells that aren't named, such as most elements' outer s, or in no orbital, as between the atoms. Most metals' empty p shells aren't projected on, so their neighbours' counts and shares take in part of that weight.", "The empty d shell of Sr is projected on for the shares, and not for the counts.", "The d shell of Sr is wide enough to take in part of the neighbours' states, so its weight at the Fermi level can be too high.", "These states are calculated without spin–orbit coupling, which would split In 5p."], "caution": "The crystal's structure or ground state is in some doubt; see the notes after the results.", "structure": {"cell": {"a": 8.151, "b": 10.146, "c": 17.58}, "sites": [["Sr", "8f", 0.25, 0.25, 0.25], ["Sr", "8g", 0.2493, 0, 0], ["Mg", "8i", 0, 0, 0.1674], ["In", "8i", 0, 0, 0.3324], ["In", "16m", 0, 0.2505, 0.0839]], "relaxed_in": "r²SCAN", "starting_structure": "a calculated one from the Alexandria database"}, "values": {"filled_shells": {"In 5s": {"electrons_per_atom": 1.4, "centre_eV": -5.64, "lower_mark_eV": -7.3, "upper_mark_eV": -2.7}, "In 5p": {"electrons_per_atom": 2.8, "centre_eV": -1.88, "lower_mark_eV": -5.1, "upper_mark_eV": -0.5}}, "states_at_the_fermi_level_per_eV_per_atom": 0.32, "mean_states_per_eV_per_atom_in_ranges_from_the_fermi_level": {"−1.5 to 0 eV": 0.54, "−0.3 to 0 eV": 0.31, "0 to 0.3 eV": 0.41, "0 to 1.5 eV": 0.47}, "shares_at_the_fermi_level_percent": {"In 5p": 50, "Sr 4d": 39, "In 5s": 3, "the rest": 8}, "states_at_the_fermi_level_per_eV_per_atom_of_its_element": {"Sr 4d": 0.38, "In 5s": 0.02, "In 5p": 0.33}}, "ground_state": {"method": "r²SCAN", "program": "our DFT code", "energy_above_hull_meV_per_atom": 39, "magnetic_order": "none"}, "notes_on_the_results": {"notes": ["Within 1.5 eV of the Fermi level the density of states, per eV and atom and averaged over about 0.1 eV, is highest (0.80) at −1.05 eV. It stays above half of that from −2.12 to −0.28 eV, which reaches beyond those 1.5 eV. Within 1.5 eV of the Fermi level it is lowest (0.29) at −0.15 eV.", "The remaining notes are on the crystal's structure and ground state.", "Another structure of this formula, one built by analogy with a form of Sr₂AgIn₃, in space group Cm, lies 31 meV per atom below the crystal."]}, "run_times": {"this_property": ["Our DFT code, r²SCAN single point with density of states, 2 runs (12 atoms, 6×6×6 k-mesh, 11×11×11 k-mesh for the density of states): 73 s to 1.7 min each on 16 vCPUs (Intel Xeon).", "Of these, the runs added for the analysis of the shells (methods run: r²SCAN) used 27 vCPU-minutes.", "Of these, the runs added for the analysis of the Fermi level (methods run: r²SCAN) used 19 vCPU-minutes.", "A calculation may also rest on runs that weren't added for it."]}}